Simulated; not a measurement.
{"formula": "BaSrAgAu", "space_group": "F-43m", "property": "Bader charges", "method": {"name": "r²SCAN, with Bader's analysis of the density", "program": "our DFT code", "known_error": "In our tests on over 100 crystals, our DFT code's and VASP's mean charges of an element differed by 0.01 e in the median, and by about 0.3 e at most, in perchlorates, where our DFT code's match a calculation with all the electrons."}, "notes": ["A Bader charge is not an oxidation state: in a salt it's usually smaller, and in an alloy it also counts how the atoms share the space.", "Our own script averages the atoms' charges, and gives any maximum of the density on a bond between two like atoms of a non-metal or metalloid to those atoms.", "Electrons between the atoms, as in an electride, count as an atom's unless the density has a maximum there.", "The values leave out spin–orbit coupling."], "structure": {"cell": {"a": 7.89}, "sites": [["Ba", "4a", 0, 0, 0], ["Sr", "4b", 0.5, 0.5, 0.5], ["Ag", "4c", 0.25, 0.25, 0.25], ["Au", "4d", 0.75, 0.75, 0.75]], "relaxed_in": "r²SCAN", "starting_structure": "a calculated one from the Alexandria database"}, "values": {"mean_charges_e": {"Ba": 1.15, "Sr": 1.33, "Ag": -1.07, "Au": -1.41}, "mean_basin_volumes_Å3": {"Ba": 27.8, "Sr": 21.4, "Ag": 35.1, "Au": 38.5}}, "ground_state": {"method": "r²SCAN", "program": "our DFT code", "energy_above_hull_meV_per_atom": 63, "magnetic_order": "none"}, "run_times": {"this_property": ["Our DFT code, r²SCAN single point with Bader charges (4 atoms, 12×12×12 k-mesh): 21 s on 4 vCPUs (Intel Xeon)."]}}